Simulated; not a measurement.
{"formula": "BaFe4Ti2O11", "space_group": "C2/c", "property": "electric field gradients and quadrupole couplings", "method": {"name": "r²SCAN+U (U = 2.5 eV on Fe and 1.4 eV on Ti)", "program": "dft", "known_error": "In our tests on 74 crystals, none a known magnet or with a U, 83 quadrupole couplings lay typically 10% from the measured ones, but small ones can be far off, and in four salts with nearly degenerate d orbitals Fe's Mössbauer splittings were mostly 1.6 to 3 times too large."}, "notes": ["The gradients are for atoms at rest. Vzz is the tensor's principal value of largest size. A coupling is the size of eQVzz/h, for the isotope's tabulated quadrupole moment Q (Stone, IAEA, INDC(NDS)-0833, 2021). A site's number counts its element's sites in the structure's order.", "The gradients are those of the magnetic state, whose order, uneven filling of the orbitals or slight distortion can give a site a gradient or an asymmetry that the structure's symmetry forbids. Where it makes a site's atoms differ, the largest is given. An NQR line leaves out the hyperfine field of that order, which would split it.", "The remaining notes are on the crystal's structure and ground state.", "In our tests on oxides, the gap in r²SCAN with a U missed measured ones by 0.5 eV on average, and was about as often too wide as too narrow.", "r²SCAN+U can choose the wrong magnetic order, or give one to a crystal that really has none."], "caution": "Some of these results are doubtful; see the notes after them.", "values": {"sites": {"Ba": {"Vzz_1e21_V_per_m2": -10.7, "asymmetry": 0.02, "isotope": "137Ba", "quadrupole_coupling_size_MHz": 61.2, "highest_NQR_line_MHz": 30.6}, "Fe1": {"Vzz_1e21_V_per_m2": 5.54, "asymmetry": 0.43}, "Fe2": {"Vzz_1e21_V_per_m2": 5.48, "asymmetry": 0.45}, "Fe3": {"Vzz_1e21_V_per_m2": 4.43, "asymmetry": 0.34}, "Ti1": {"Vzz_1e21_V_per_m2": 4.13, "asymmetry": 0.46, "Vzz_axis": "towards a neighbouring O", "isotope": "49Ti", "quadrupole_coupling_size_MHz": 24.7, "highest_NQR_line_MHz": 5.17}, "Ti2": {"Vzz_1e21_V_per_m2": 8.19, "asymmetry": 0.01, "Vzz_axis": "along c", "isotope": "49Ti", "quadrupole_coupling_size_MHz": 48.9, "highest_NQR_line_MHz": 10.5}, "O1": {"Vzz_1e21_V_per_m2": 2.8, "asymmetry": 0.79, "isotope": "17O", "quadrupole_coupling_size_MHz": 1.73, "highest_NQR_line_MHz": 0.475}, "O2": {"Vzz_1e21_V_per_m2": 2.42, "asymmetry": 0.15, "isotope": "17O", "quadrupole_coupling_size_MHz": 1.5, "highest_NQR_line_MHz": 0.448}, "O3": {"Vzz_1e21_V_per_m2": 4.07, "asymmetry": 1.0, "isotope": "17O", "quadrupole_coupling_size_MHz": 2.52, "highest_NQR_line_MHz": 0.667}, "O4": {"Vzz_1e21_V_per_m2": 2.66, "asymmetry": 0.72, "isotope": "17O", "quadrupole_coupling_size_MHz": 1.65, "highest_NQR_line_MHz": 0.457}, "O5": {"Vzz_1e21_V_per_m2": -4.68, "asymmetry": 0.83, "isotope": "17O", "quadrupole_coupling_size_MHz": 2.89, "highest_NQR_line_MHz": 0.787}, "O6": {"Vzz_1e21_V_per_m2": 4.09, "asymmetry": 0.99, "isotope": "17O", "quadrupole_coupling_size_MHz": 2.53, "highest_NQR_line_MHz": 0.672}}}, "structure": {"cell": {"a": 5.91, "b": 10.23, "c": 13.242, "beta": 90.33}, "sites": [["Ba", "4e", 0, 0.8341, 0.25], ["Fe", "4a", 0, 0, 0], ["Fe", "4c", 0.25, 0.25, 0], ["Fe", "8f", 0.0055, 0.4987, 0.1401], ["Ti", "4d", 0.25, 0.25, 0.5], ["Ti", "4e", 0, 0.1674, 0.25], ["O", "4e", 0, 0.3467, 0.25], ["O", "8f", 0.0081, 0.1698, 0.4117], ["O", "8f", 0.0064, 0.3257, 0.5798], ["O", "8f", 0.2332, 0.4221, 0.7513], ["O", "8f", 0.241, 0.086, 0.9205], ["O", "8f", 0.2422, 0.0897, 0.5795]], "relaxed_in": "r²SCAN+U (U = 2.5 eV on Fe and 1.4 eV on Ti)", "starting_structure": "a calculated one from the Materials Project"}, "ground_state": {"method": "r²SCAN+U", "program": "dft", "energy_above_hull_meV_per_atom": 34, "magnetic_order": "ferrimagnetic"}, "notes_on_the_results": {"notes": ["Where the asymmetry is near 1, Vzz's sign and axis say little.", "The remaining notes are on the crystal's structure and ground state.", "Its opposed Fe moments are equal, as in an antiferromagnet, and it counts as ferrimagnetic only because no symmetry relates their sites."]}, "run_times": {"this_property": ["r²SCAN+U single point with electric field gradients (36 atoms, 120 k-points, spin-polarised): 49 s on 16 vCPUs (AMD EPYC)."]}}